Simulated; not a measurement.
{"formula": "LaCo2Zn5", "space_group": "Immm", "property": "magnetic ground state among collinear orders", "method": {"name": "r²SCAN", "program": "dft", "known_error": "On metals of V to Ni other than oxides and halides in our tests, it told rightly whether a magnet has a net moment or is an antiferromagnet in 82 of 96, made strong magnets' net moments 14% too large on average, and gave moments to 13 of 22 that have no magnetic order. Its competing phases and elements may have used any of our builds. Put on one zero, their energies agreed within 0.13 meV per atom in nine of ten, but about one magnetic run in fifty ended in another state."}, "notes": ["The moments are spins alone, and a site's is that within a sphere whose radius is about 0.4 of its atom's shortest bond.", "r²SCAN puts the magnetic metals Cr, Fe and Co too low in energy beside many of their compounds, so one that has been made can seem unstable, most of all where that element is among its competing phases.", "Plain r²SCAN's moments in the antiferromagnetic metals that we tested were about right where the measured ones are large, but 1 to 2 μB too high where those are about 2 μB or less. Plain r²SCAN also gives moments, small or large, to many metals that have no magnetic order."], "caution": "Some of these results are doubtful; see the notes after them.", "structure": {"cell": {"a": 3.872, "b": 7.279, "c": 9.419}, "sites": [["La", "2a", 0, 0, 0], ["Co", "4j", 0.5, 0, 0.246], ["Zn", "2d", 0.5, 0, 0.5], ["Zn", "8l", 0, 0.1821, 0.3413]], "relaxed_in": "r²SCAN", "starting_structure": "a calculated one from the Alexandria database"}, "values": {"magnetic_order": "antiferromagnetic", "kind_of_order_is_decided_in_this_method": true, "net_moment_μB_per_formula_unit": 0.0, "site_moments_μB": {"Co": [1.43, -1.43]}, "list_of_orders": [{"order": "the ground state's order (spins opposed in none of the Co–Co pairs at 3.84 Å, all at 4.11 Å and all at 4.70 Å)", "energy_meV_per_magnetic_atom": -49}, {"order": "spins opposed in none of the Co–Co pairs at 3.84 Å, all at 4.11 Å and none at 4.70 Å", "energy_meV_per_magnetic_atom": -19.6}, {"order": "spins opposed in none of the Co–Co pairs at 3.84 Å, half at 4.11 Å and all at 4.70 Å", "energy_meV_per_magnetic_atom": -1.4}, {"order": "spins opposed in none of the Co–Co pairs at 3.84 Å, half at 4.11 Å and none at 4.70 Å", "energy_meV_per_magnetic_atom": -0.1}, {"order": "parallel spins", "energy_meV_per_magnetic_atom": 0}, {"order": "spins opposed in all of the Co–Co pairs at 3.84 Å, half at 4.11 Å and none at 4.70 Å", "energy_meV_per_magnetic_atom": 50}]}, "ground_state": {"method": "r²SCAN", "program": "dft", "energy_above_hull_meV_per_atom": 158}, "notes_on_the_results": {"notes": ["By their coarse meshes of k-points, the list's energies can be several meV off.", "Spins are parallel out to 3.87 Å, and opposed in all of the Co–Co pairs at 4.12 Å and in all at 4.63 Å. The spins form alternating (011) layers, 2.9 Å apart.", "This is the lowest state found from 11 collinear starts. The list's distances and energies, per Co, are from rougher runs with fewer k-points, on the structure relaxed from parallel spins. With the two compared states relaxed and with the full k-points, this state lies 52 meV per Co below parallel spins. The list leaves out further states, from +12.0 up."]}}